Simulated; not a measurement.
{"formula": "CaBe2(PO4)2", "space_group": "P2_1/c", "property": "band gap under pressure", "method": {"name": "r²SCAN, from cells of slightly less and more volume with the shape and atoms relaxed, at 0 K", "program": "dft", "known_error": "In our tests of r²SCAN on nine mostly stiff crystals without moments, the gap's dE/d ln V was on average 1.0 eV from the measured one and its dE/dP 7 meV per GPa, though a soft crystal's error per GPa can be many times that."}, "notes": ["The remaining notes are on the crystal's structure and ground state.", "The gap in r²SCAN is typically 20 to 30% too narrow, by our tests."], "values": {"gap_slope_with_pressure_meV_per_GPa": 59.4, "gap_slope_with_log_volume_eV": -5.44, "least_direct_gap_slope_with_log_volume_eV": -5.44, "hydrostatic_bulk_modulus_GPa": 91.5}, "structure": {"cell": {"a": 7.798, "b": 8.796, "c": 8.296, "beta": 90.42}, "sites": [["Ca", "4e", 0.244, 0.086, 0.3856], ["Be", "4e", 0.0698, 0.0781, 0.7667], ["Be", "4e", 0.4292, 0.6946, 0.4447], ["P", "4e", 0.0609, 0.6974, 0.4412], ["P", "4e", 0.4395, 0.0822, 0.7619], ["O", "4e", 0.0031, 0.0887, 0.1926], ["O", "4e", 0.0569, 0.637, 0.8779], ["O", "4e", 0.0688, 0.1902, 0.92], ["O", "4e", 0.2392, 0.6541, 0.4987], ["O", "4e", 0.2589, 0.079, 0.6838], ["O", "4e", 0.4359, 0.193, 0.9039], ["O", "4e", 0.4364, 0.633, 0.8717], ["O", "4e", 0.4951, 0.0746, 0.188]], "relaxed_in": "r²SCAN", "starting_structure": "a measured one from the Crystallography Open Database"}, "ground_state": {"method": "r²SCAN", "program": "dft", "energy_above_hull_meV_per_atom": 0, "band_gap_eV": 6.68, "magnetic_order": "none"}, "notes_on_the_results": {"notes": ["With 2% less and more volume (steps of 0.02 in ln V), and the shape and atoms relaxed, the pressure changes by +1.91 and −1.75 GPa, which is a bulk modulus of 91.5 GPa. Each 1% of volume changes a by 0.26%, b by 0.22% and c by 0.51%, and the angles too.", "The r²SCAN gap changes by +106 meV when squeezed and by −111 meV when stretched, so dE/d ln V is −5.44 eV and dE/dP is 59.4 meV per GPa.", "The gap stays direct, so the least direct gap has nearly the same slope."]}, "run_times": {"this_property": ["r²SCAN relaxation in a fixed cell, 7 runs (52 atoms, 72 k-points): from 20 s (4 steps) to 1.8 min (5 steps) on 16 vCPUs, summing to 6.3 min.", "r²SCAN single point with band energies, 3 runs (52 atoms, 3×3×3 k-mesh, bands at 44 k-points): 14 to 47 s each on 16 vCPUs, summing to 99 s.", "Together these used 2.1 vCPU-hours."]}}